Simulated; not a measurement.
{"formula": "Ba2DyNbO6", "space_group": "Fm-3m", "property": "band gap under pressure", "method": {"name": "r²SCAN, from cells of slightly less and more volume with the shape and atoms relaxed, at 0 K", "program": "our DFT code", "known_error": "In our tests of r²SCAN on nine mostly stiff crystals without moments, the gap's dE/d ln V was on average 1.0 eV from the measured one and its dE/dP 7 meV per GPa, though a soft crystal's error per GPa can be many times that; none of those tests used our PAW files with 4f in the core."}, "notes": ["With 4f held in the core, the band edges are those of the other electrons, and the real crystal may have a 4f level between them.", "The remaining notes are on the crystal's structure and ground state.", "Dy is calculated as trivalent, with its 4f electrons held in the core, so their moment and levels are left out. Its PAW file is pslibrary's, regenerated with an added f projector that was set by agreement with VASP.", "The gap in r²SCAN is usually too narrow, but the 4f levels that are left out, above all Pr's and Tb's, can really lie inside a wide gap, and make the real one narrower still."], "structure": {"cell": {"a": 8.461}, "sites": [["Ba", "8c", 0.25, 0.25, 0.25], ["Dy", "4a", 0, 0, 0], ["Nb", "4b", 0.5, 0.5, 0.5], ["O", "24e", 0.2642, 0, 0]], "relaxed_in": "r²SCAN", "starting_structure": "a calculated one from the Materials Project"}, "values": {"gap_slope_with_pressure_meV_per_GPa": 16.1, "gap_slope_with_log_volume_eV": -2.44, "least_direct_gap_slope_with_log_volume_eV": -2.43, "hydrostatic_bulk_modulus_GPa": 151}, "ground_state": {"method": "r²SCAN", "program": "our DFT code", "energy_above_hull_meV_per_atom": 0, "band_gap_eV": 3.53, "magnetic_order_without_4f_moments": "none"}, "notes_on_the_results": {"notes": ["With 2% less and more volume (steps of 0.02 in ln V), and the shape and atoms relaxed, the pressure changes by +3.16 and −2.89 GPa, which is a bulk modulus of 151 GPa.", "The r²SCAN gap changes by +49 meV when squeezed and by −49 meV when stretched, so dE/d ln V is −2.44 eV and dE/dP is 16.1 meV per GPa.", "The gap stays direct, so the least direct gap has nearly the same slope."]}, "run_times": {"this_property": ["Our DFT code, r²SCAN relaxation in a fixed cell, 3 runs (10 atoms, 7×7×7 k-mesh): from 12 s (1 step) to 17 s (3 steps) on 4 vCPUs (AMD EPYC), summing to 45 s.", "Our DFT code, r²SCAN single point with band energies, 3 runs (10 atoms, 4×4×4 k-mesh): from 8 s to 10 s (both of those: bands at 22 k-points) on 4 vCPUs (AMD EPYC), summing to 26 s.", "Together these used 4.7 vCPU-minutes."]}}